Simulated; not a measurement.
{"formula": "Cs4AgCd3F12", "space_group": "I4/mmm", "property": "magnetic ground state among collinear orders", "method": {"name": "r²SCAN", "program": "dft", "known_error": "On insulators without a U in our tests, it told rightly whether a magnet has a net moment or is an antiferromagnet in 124 of 135, missed measured ordered moments by 0.4 μB on average, and gave an order to 9 of 22 that really have none. Its competing phases and elements may have used any of our builds. Put on one zero, their energies agreed within 0.13 meV per atom in nine of ten, but about one magnetic run in fifty ended in another state."}, "notes": ["The moments are spins alone, and a site's is that within a sphere whose radius is about 0.4 of its atom's shortest bond.", "A label such as F2 counts that element's sites, in the structure's order."], "caution": "Some of these results are doubtful; see the notes after them.", "structure": {"cell": {"a": 9.009, "c": 8.829}, "sites": [["Cs", "8f", 0.25, 0.25, 0.25], ["Ag", "2a", 0, 0, 0], ["Cd", "2b", 0, 0, 0.5], ["Cd", "4c", 0, 0.5, 0], ["F", "4d", 0, 0.5, 0.25], ["F", "4e", 0, 0, 0.2381], ["F", "8i", 0.2561, 0, 0], ["F", "8j", 0.2544, 0.5, 0]], "relaxed_in": "r²SCAN", "starting_structure": "a calculated one from the Alexandria database"}, "values": {"magnetic_order": "antiferromagnetic", "kind_of_order_is_decided_in_this_method": true, "net_moment_μB_per_formula_unit": 0.0, "site_moments_μB": {"Ag": [0.56, -0.56], "F2": [0.11, -0.11], "F3": [0.03, -0.03]}, "list_of_orders_from_another_structure_or_filling": [{"order": "the ground state's order (spins opposed in half of the Ag–Ag pairs at 7.75 Å)", "energy_meV_per_magnetic_atom": -2.5}, {"order": "spins opposed in all of the Ag–Ag pairs at 7.75 Å", "energy_meV_per_magnetic_atom": 0.0}, {"order": "parallel spins", "energy_meV_per_magnetic_atom": 0}]}, "ground_state": {"method": "r²SCAN", "program": "dft", "energy_above_hull_meV_per_atom": 19}, "notes_on_the_results": {"notes": ["By their coarse meshes of k-points, the list's energies can be several meV off.", "The runs in the list of orders had another structure, spin state or filling of the orbitals than the ground state, so their energies don't measure the coupling of its spins.", "The crystal's relaxation began in space group Im-3m with 20 atoms in the primitive cell, and didn't keep that symmetry.", "Spins are opposed in half of the Ag–Ag pairs at 7.75 Å and in all at 8.83 Å. The spins form alternating (011) layers, 6.3 Å apart. In the usual cubic axes of the undistorted crystal, they are (110) layers. With its spins parallel, the net moment is 1.00 μB per formula unit, which counts the spin outside the spheres too.", "This is the lowest state found from 12 collinear starts. The list's distances and energies, per Ag, are from rougher runs with fewer k-points, on one structure close to the final one. With the two compared states relaxed and with the full k-points, this state lies 2.5 meV per Ag below parallel spins.", "The starting structure's symmetry leaves electrons in a partly filled degenerate level, so strains that split it were tried too, and led to this state.", "Parallel spins gain 116 meV per Ag on leaving the crystal's symmetry, under which the electrons share a degenerate level's orbitals equally. That comes from filling some of those orbitals rather than others, together with the distortion, and mostly from the filling if the atoms hardly move. The comparison of the orders allows for it.", "Without a U, the gap in r²SCAN of a compound with moments on an open d shell can be several times too narrow."]}}